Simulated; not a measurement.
{"formula": "Co2TiSi", "space_group": "Fm-3m", "property": "orbital make-up of the electronic states", "method": {"name": "r²SCAN, with Löwdin's projections of the states", "program": "our DFT code", "known_error": "In our tests on 61 crystals, our DFT code and VASP agreed within 0.05 eV on a centre and 1 point on a share nine times in ten, but another choice of orbitals often changes a share by 10 to 60% of itself, and typically moves a centre by 0.1 eV, or by 0.3 for an early metal's d and 0.7 for a metal's p."}, "notes": ["Our DFT code projects the states on free atoms' orbitals, made orthogonal by Löwdin's method, and our own script averages over energy, so counts and shares are approximate.", "A shell's centre is the mean energy of the middle 80% of its filled states, over all its element's atoms, and its marks are the means around their 10% and 90% points. Its count includes its share of the bonds, so a formally empty shell has one too.", "Energies are from the Fermi level, and states are counted down to −12 eV, or −17 for Ti 3d and Si 3p. A shell may have gaps between its marks, so its centre is a mean and needn't be a level. Weight in a distant band can pull a mark far out, and the centre too.", "Densities of states are of both spins, and are converged to about 5%, except beside narrow peaks and in dips. Those at the Fermi level are averaged over about 0.1 eV, so beside a steep edge they take in its tail.", "The rest of the states lies in shells that aren't named, such as most elements' outer s, or in no orbital, as between the atoms. Most metals' empty p shells aren't projected on, so their neighbours' counts and shares take in part of that weight.", "The remaining notes are on the crystal's structure and ground state.", "r²SCAN can give a metal moments that are too large, or that the real one lacks, and can choose the wrong order."], "structure": {"cell": {"a": 5.714}, "sites": [["Co", "8c", 0.25, 0.25, 0.25], ["Ti", "4a", 0, 0, 0], ["Si", "4b", 0.5, 0.5, 0.5]], "relaxed_in": "r²SCAN", "starting_structure": "a calculated one from the Materials Project"}, "values": {"filled_shells": {"Co 3d": {"electrons_per_atom": 7.9, "centre_eV": -2.5, "lower_mark_eV": -4.5, "upper_mark_eV": -1.2}, "Ti 3d": {"electrons_per_atom": 3.0, "centre_eV": -2.86, "lower_mark_eV": -5.9, "upper_mark_eV": -0.9}, "Si 3p": {"electrons_per_atom": 3.3, "centre_eV": -4.58, "lower_mark_eV": -6.5, "upper_mark_eV": -1.5}}, "states_at_the_fermi_level_per_eV_per_atom": 0.2, "mean_states_per_eV_per_atom_in_ranges_from_the_fermi_level": {"−1.5 to 0 eV": 0.76, "−0.3 to 0 eV": 0.29, "0 to 0.3 eV": 0.16, "0 to 1.5 eV": 0.63}, "shares_at_the_fermi_level_percent": {"Ti 3d": 42, "Co 3d": 37, "Si 3p": 11, "the rest": 9}, "states_at_the_fermi_level_per_eV_per_atom_of_its_element": {"Co 3d": 0.15, "Ti 3d": 0.34, "Si 3p": 0.092}}, "ground_state": {"method": "r²SCAN", "program": "our DFT code", "energy_above_hull_meV_per_atom": 0, "magnetic_order": "ferromagnetic"}, "notes_on_the_results": {"notes": ["Within 1.5 eV of the Fermi level the density of states, per eV and atom and averaged over about 0.1 eV, is highest (2.02) at +1.30 eV. Within 1.5 eV of the Fermi level it is lowest (0.13) at +0.45 eV."]}, "run_times": {"this_property": ["Our DFT code, r²SCAN single point with density of states (4 atoms, 11×11×11 k-mesh, 20×20×20 k-mesh for the density of states, spin-polarised): 19 s on 4 vCPUs (AMD EPYC)."]}}